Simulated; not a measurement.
{"material": "amorphous Ti₀.₆Sr₀.₄O₁.₆ on Si", "family": "amorphous insulators on silicon, germanium and other cubic channels", "design": {"channel": "Si", "host": "Ti", "guest": "Sr", "share": 0.4, "nitrogen": 0}, "what": "one periodic stack of amorphous Ti₀.₆Sr₀.₄O₁.₆ and Si(001), with two interfaces", "formula": "Sr18Ti27O88Si88", "method": "A stack is periodic, with two abrupt interfaces on Si(001), and has no native oxide, interlayer, hydrogen or fixed charge. The insulator has just enough extra anions to take the electrons of the faces' cut bonds. The insulator was melted and quenched between the faces by the learned potential PET-MAD, with every mass set to 25 u, under restraints that keep the channel whole, its back bonds free of anions, the anions apart and the film unpolarised. Then r²SCAN relaxed it for up to about eight steps at one k-point, with the channel's inner planes held, and lined up the two sides by the potentials at their atoms. The insulator's edges are medians over 6 cells of the glass alone, which PET-MAD quenched and r²SCAN relaxed. They are from PBE0 with 1/ε∞ of exact exchange, in one snapshot of PET-MAD's zero-point and 300 K vibrations. The channel's edges are HSE06's at r²SCAN's lattice, with the valence edge raised as spin–orbit coupling raises r²SCAN's. The code is our DFT code, but for the channel's lattice and spin–orbit shift and the glass's ε∞, which are VASP's.", "check_against_measurements": {"summary": "This method failed its check, against internal photoemission from one group on 12 channels and photoemission from seven groups on silicon. Between channels, a change in the insulator's conduction edge over the channel's valence edge was 0.68 eV off (root mean square), where 0.5 was allowed and predicting no change gives 0.70. A change of insulator was 0.69 eV off for electrons, against 0.64, and 0.87 for holes, against 0.92. Without silica, both were about twice as far off as predicting no change. Against internal photoemission, the conduction edges of insulators other than silica lay 0.5 eV too low on silicon, on average, and 0.5 eV too high on germanium. Barriers for holes were 0.7 eV too high on average, and Al₂O₃'s and HfO₂'s on silicon 0.9 to 2.3 eV too high. Nine of the alloy channels weren't compared, SiGe among them. The channel's gap, which the barrier for electrons subtracts, is unchecked, as are the density, the permittivity and the bonds.", "properties": {}}, "caveats": ["The potential feels no long-range field, and it sets where the ions near the interface end up, and so the interface's dipole. Melting eight pairs again in r²SCAN moved their mean barriers by up to 0.7 eV, and the standard errors leave that out.", "A stack has a gap if r²SCAN gives it over 0.3 eV at its one k-point. The others are averaged in, and the mean is unsound if they are the majority.", "By our own rule, a cell is partly crystallised if its cations' strongest Bragg peak is over half a perfect crystal's. Glassy ones have 0.15 to 0.4 of it, and some lie between.", "The hybrid's gaps of these glasses can miss those of real films by about 2 eV either way. Silica's is 9.9 eV against a measured 8.9 (Afanas'ev and Stesmans, 2000)."], "against_photoemission": "This very pair wasn't compared. In the check's TiO₂ on Si, the barrier for holes is 1.13 eV above one group's measured value. This design may miss by another amount.", "this_stack": {"electron_barrier_ev": 1.004, "hole_barrier_ev": 3.496, "r2scan_gap_at_one_k_point_ev": 0.599}, "mean_of_all_stacks": {"electron_barrier_ev": 0.91, "hole_barrier_ev": 3.591, "percent_with_a_gap": 90.0}, "partly_crystallised": false, "strongest_bragg_peak_of_the_cations": 0.16, "mean_atom_of_the_channel_faces": {"bonds_to_insulator_anions": 2.0, "bonds_to_insulator_cations": 0.062, "bonds_along_the_face": 0.0, "share_with_under_four_bonds": 0.062}, "largest_force_left_ev_angstrom": 0.273, "quench_ps": 14.1, "structure_from_learned_potential": {"lattice_angstrom": [[10.88, 0.0, 0.0], [0.0, 10.88, 0.0], [0.0, 0.0, 33.205]], "sites_fractional": [["Si", 0.9592, 0.9742, 0.4328], ["Si", 0.2705, 0.2694, 0.4079], ["Si", 0.9505, 0.4511, 0.4138], ["Si", 0.2259, 0.7296, 0.4001], ["Si", 0.5302, 0.0406, 0.4103], ["Si", 0.7412, 0.2401, 0.3969], ["Si", 0.4732, 0.4913, 0.4085], ["Si", 0.7583, 0.7633, 0.4112], ["Si", 0.1151, 0.3713, 0.371], ["Si", 0.3799, 0.1289, 0.3674], ["Si", 0.1119, 0.89, 0.3744], ["Si", 0.3711, 0.6212, 0.3637], ["Si", 0.6167, 0.3837, 0.366], ["Si", 0.8844, 0.1058, 0.3698], ["Si", 0.6244, 0.8813, 0.3712], ["Si", 0.8696, 0.6172, 0.3723], ["Si", 0.998, 0.2432, 0.3285], ["Si", 0.2482, 0.9979, 0.3295], ["Si", 0.0008, 0.7479, 0.3311], ["Si", 0.2398, 0.4939, 0.3268], ["Si", 0.4987, 0.2525, 0.3257], ["Si", 0.751, 0.9964, 0.3276], ["Si", 0.5019, 0.7543, 0.3282], ["Si", 0.7496, 0.5029, 0.3272], ["Si", 0.125, 0.125, 0.2867], ["Si", 0.375, 0.375, 0.2867], ["Si", 0.125, 0.625, 0.2867], ["Si", 0.375, 0.875, 0.2867], ["Si", 0.625, 0.125, 0.2867], ["Si", 0.875, 0.375, 0.2867], ["Si", 0.625, 0.625, 0.2867], ["Si", 0.875, 0.875, 0.2867], ["Si", 0.0, 0.0, 0.2457], ["Si", 0.25, 0.25, 0.2457], ["Si", 0.0, 0.5, 0.2457], ["Si", 0.25, 0.75, 0.2457], ["Si", 0.5, 0.0, 0.2457], ["Si", 0.75, 0.25, 0.2457], ["Si", 0.5, 0.5, 0.2457], ["Si", 0.75, 0.75, 0.2457], ["Si", 0.125, 0.375, 0.2048], ["Si", 0.375, 0.125, 0.2048], ["Si", 0.125, 0.875, 0.2048], ["Si", 0.375, 0.625, 0.2048], ["Si", 0.625, 0.375, 0.2048], ["Si", 0.875, 0.125, 0.2048], ["Si", 0.625, 0.875, 0.2048], ["Si", 0.875, 0.625, 0.2048], ["Si", 0.0, 0.25, 0.1638], ["Si", 0.25, 0.0, 0.1638], ["Si", 0.0, 0.75, 0.1638], ["Si", 0.25, 0.5, 0.1638], ["Si", 0.5, 0.25, 0.1638], ["Si", 0.75, 0.0, 0.1638], ["Si", 0.5, 0.75, 0.1638], ["Si", 0.75, 0.5, 0.1638], ["Si", 0.125, 0.125, 0.1229], ["Si", 0.375, 0.375, 0.1229], ["Si", 0.125, 0.625, 0.1229], ["Si", 0.375, 0.875, 0.1229], ["Si", 0.625, 0.125, 0.1229], ["Si", 0.875, 0.375, 0.1229], ["Si", 0.625, 0.625, 0.1229], ["Si", 0.875, 0.875, 0.1229], ["Si", 0.0005, 0.9986, 0.0812], ["Si", 0.2502, 0.2497, 0.0801], ["Si", 0.9972, 0.5035, 0.0815], ["Si", 0.2474, 0.7515, 0.0814], ["Si", 0.499, 0.0001, 0.0817], ["Si", 0.7462, 0.2521, 0.083], ["Si", 0.4973, 0.5, 0.0809], ["Si", 0.7493, 0.7497, 0.0797], ["Si", 0.1219, 0.3787, 0.0407], ["Si", 0.3738, 0.1195, 0.0388], ["Si", 0.1268, 0.8789, 0.0385], ["Si", 0.3656, 0.6194, 0.0402], ["Si", 0.6182, 0.3694, 0.0405], ["Si", 0.8691, 0.1242, 0.0436], ["Si", 0.6214, 0.8754, 0.0392], ["Si", 0.872, 0.6231, 0.0373], ["Si", 0.9766, 0.265, 0.0043], ["Si", 0.2729, 0.9775, 0.9943], ["Si", 0.0214, 0.7338, 0.9989], ["Si", 0.22, 0.5191, 0.9955], ["Si", 0.5147, 0.2253, 0.9976], ["Si", 0.7276, 0.0256, 0.0003], ["Si", 0.4732, 0.7635, 0.0019], ["Si", 0.7639, 0.4678, 0.9995], ["O", 0.9874, 0.4799, 0.4604], ["O", 0.6817, 0.2455, 0.8766], ["Ti", 0.9477, 0.0084, 0.5141], ["Ti", 0.988, 0.1991, 0.625], ["O", 0.2713, 0.036, 0.7601], ["O", 0.2699, 0.291, 0.5322], ["O", 0.3601, 0.1558, 0.6685], ["O", 0.4086, 0.9828, 0.8258], ["Ti", 0.0023, 0.8838, 0.8372], ["O", 0.3833, 0.6549, 0.8074], ["O", 0.2621, 0.468, 0.9521], ["O", 0.631, 0.6169, 0.7949], ["Sr", 0.8875, 0.2406, 0.91], ["O", 0.9208, 0.4684, 0.9116], ["Ti", 0.3705, 0.121, 0.7987], ["O", 0.0605, 0.1186, 0.5323], ["O", 0.1486, 0.2207, 0.6058], ["O", 0.4766, 0.4504, 0.8485], ["O", 0.4685, 0.3894, 0.6636], ["O", 0.6938, 0.5073, 0.8678], ["O", 0.1448, 0.4383, 0.8198], ["O", 0.1148, 0.8571, 0.7879], ["O", 0.2102, 0.6838, 0.4451], ["O", 0.6703, 0.0691, 0.7744], ["O", 0.1101, 0.8081, 0.8679], ["Ti", 0.3911, 0.2872, 0.698], ["O", 0.8809, 0.6776, 0.8725], ["Ti", 0.7939, 0.5625, 0.9084], ["O", 0.8738, 0.5688, 0.7973], ["O", 0.6388, 0.7476, 0.7198], ["O", 0.2068, 0.5746, 0.5402], ["Sr", 0.8107, 0.8964, 0.6021], ["O", 0.6404, 0.2164, 0.7032], ["O", 0.9245, 0.3204, 0.81], ["O", 0.3745, 0.3812, 0.4215], ["O", 0.2809, 0.0179, 0.6017], ["O", 0.8788, 0.0676, 0.4635], ["O", 0.5228, 0.6981, 0.9614], ["Ti", 0.0852, 0.294, 0.721], ["Sr", 0.2176, 0.4573, 0.4811], ["O", 0.391, 0.7451, 0.6787], ["Sr", 0.4777, 0.9382, 0.571], ["O", 0.7081, 0.7059, 0.4529], ["O", 0.46, 0.006, 0.4508], ["Sr", 0.2287, 0.2445, 0.9344], ["O", 0.4392, 0.6811, 0.8887], ["Ti", 0.8553, 0.4226, 0.7742], ["O", 0.6337, 0.7557, 0.8544], ["Ti", 0.5775, 0.6528, 0.492], ["O", 0.8823, 0.9438, 0.88], ["Sr", 0.6987, 0.4047, 0.6625], ["Ti", 0.6204, 0.3472, 0.842], ["O", 0.3696, 0.8631, 0.9865], ["Ti", 0.6299, 0.4228, 0.5325], ["O", 0.0355, 0.0458, 0.8222], ["Sr", 0.334, 0.8234, 0.7638], ["O", 0.3342, 0.7699, 0.5678], ["O", 0.9865, 0.983, 0.7313], ["Ti", 0.2201, 0.1527, 0.5512], ["Sr", 0.8689, 0.2846, 0.4917], ["O", 0.2264, 0.23, 0.4514], ["O", 0.4785, 0.5349, 0.5326], ["Ti", 0.3439, 0.6052, 0.5647], ["O", 0.695, 0.3438, 0.7889], ["Ti", 0.5061, 0.624, 0.8395], ["Ti", 0.0911, 0.2846, 0.826], ["Ti", 0.2249, 0.0992, 0.6426], ["O", 0.6361, 0.1514, 0.4209], ["Sr", 0.632, 0.0236, 0.8496], ["O", 0.2649, 0.2162, 0.8232], ["O", 0.0947, 0.2071, 0.765], ["Ti", 0.6566, 0.0765, 0.6697], ["Sr", 0.8984, 0.6788, 0.4943], ["O", 0.4387, 0.2332, 0.7495], ["Sr", 0.7797, 0.903, 0.744], ["O", 0.8058, 0.1052, 0.5434], ["O", 0.0819, 0.2692, 0.8787], ["O", 0.8759, 0.8484, 0.4266], ["O", 0.0336, 0.2073, 0.9645], ["O", 0.8423, 0.3393, 0.42], ["O", 0.5559, 0.9615, 0.691], ["Sr", 0.3052, 0.9006, 0.8905], ["O", 0.4547, 0.5377, 0.7276], ["O", 0.5306, 0.9249, 0.9085], ["Ti", 0.1026, 0.0163, 0.771], ["O", 0.7393, 0.7412, 0.9286], ["O", 0.4965, 0.5712, 0.4483], ["Sr", 0.2126, 0.7883, 0.6299], ["O", 0.5239, 0.2143, 0.8165], ["O", 0.5739, 0.2693, 0.5593], ["O", 0.5136, 0.7904, 0.5073], ["O", 0.4514, 0.2801, 0.9582], ["O", 0.9143, 0.8645, 0.5371], ["O", 0.9615, 0.3981, 0.7292], ["Ti", 0.5522, 0.797, 0.6714], ["Sr", 0.3012, 0.8737, 0.4859], ["Ti", 0.4284, 0.5619, 0.6669], ["O", 0.2433, 0.0258, 0.9498], ["O", 0.3318, 0.0534, 0.5264], ["O", 0.731, 0.4878, 0.7277], ["O", 0.8054, 0.0053, 0.676], ["Sr", 0.0859, 0.572, 0.8756], ["O", 0.1672, 0.9691, 0.6724], ["Sr", 0.4429, 0.2089, 0.4883], ["O", 0.8519, 0.8219, 0.8081], ["Ti", 0.5737, 0.7736, 0.9107], ["O", 0.7076, 0.5866, 0.5221], ["O", 0.2433, 0.3593, 0.712], ["Ti", 0.6131, 0.2128, 0.7622], ["Ti", 0.7828, 0.6827, 0.8275], ["O", 0.7823, 0.364, 0.5541], ["O", 0.6263, 0.1284, 0.9858], ["O", 0.9749, 0.8186, 0.656], ["O", 0.6042, 0.8314, 0.6223], ["Ti", 0.8582, 0.8614, 0.9263], ["O", 0.9824, 0.7933, 0.9556], ["O", 0.865, 0.359, 0.989], ["Ti", 0.9923, 0.9654, 0.6751], ["O", 0.8335, 0.2638, 0.6223], ["O", 0.6371, 0.3557, 0.4859], ["O", 0.6474, 0.094, 0.6148], ["Sr", 0.48, 0.4861, 0.9333], ["O", 0.7056, 0.5056, 0.9559], ["Ti", 0.6116, 0.5928, 0.7404], ["Sr", 0.3371, 0.4316, 0.7875], ["O", 0.7959, 0.9821, 0.9588], ["O", 0.0475, 0.191, 0.6771], ["O", 0.0562, 0.9363, 0.4695], ["O", 0.9804, 0.0392, 0.6191], ["O", 0.3283, 0.5741, 0.6219], ["O", 0.5803, 0.607, 0.6577], ["Ti", 0.7244, 0.2123, 0.5762], ["O", 0.1203, 0.6278, 0.9855]]}, "structure_after_r2scan": {"lattice_angstrom": [[10.88, 0.0, 0.0], [0.0, 10.88, 0.0], [0.0, 0.0, 33.205]], "sites_fractional": [["Si", 0.9572, 0.9828, 0.4286], ["Si", 0.2721, 0.2564, 0.4105], ["Si", 0.9583, 0.4579, 0.4127], ["Si", 0.2309, 0.7361, 0.4005], ["Si", 0.5388, 0.0489, 0.4104], ["Si", 0.7452, 0.2506, 0.3977], ["Si", 0.4677, 0.4842, 0.4098], ["Si", 0.7593, 0.7663, 0.4095], ["Si", 0.1192, 0.3667, 0.3726], ["Si", 0.384, 0.1295, 0.3671], ["Si", 0.1123, 0.8912, 0.3734], ["Si", 0.3702, 0.6184, 0.365], ["Si", 0.6167, 0.3879, 0.3669], ["Si", 0.8806, 0.1116, 0.3701], ["Si", 0.6252, 0.8849, 0.3712], ["Si", 0.8721, 0.6205, 0.3715], ["Si", 0.9994, 0.2436, 0.3287], ["Si", 0.2509, 0.9996, 0.329], ["Si", 0.0019, 0.7489, 0.3301], ["Si", 0.2396, 0.4921, 0.3273], ["Si", 0.501, 0.2548, 0.3259], ["Si", 0.7517, 0.9984, 0.3273], ["Si", 0.5017, 0.7542, 0.3287], ["Si", 0.7499, 0.5042, 0.3272], ["Si", 0.125, 0.125, 0.2867], ["Si", 0.375, 0.375, 0.2867], ["Si", 0.125, 0.625, 0.2867], ["Si", 0.375, 0.875, 0.2867], ["Si", 0.625, 0.125, 0.2867], ["Si", 0.875, 0.375, 0.2867], ["Si", 0.625, 0.625, 0.2867], ["Si", 0.875, 0.875, 0.2867], ["Si", 0.0, 0.0, 0.2457], ["Si", 0.25, 0.25, 0.2457], ["Si", 0.0, 0.5, 0.2457], ["Si", 0.25, 0.75, 0.2457], ["Si", 0.5, 0.0, 0.2457], ["Si", 0.75, 0.25, 0.2457], ["Si", 0.5, 0.5, 0.2457], ["Si", 0.75, 0.75, 0.2457], ["Si", 0.125, 0.375, 0.2048], ["Si", 0.375, 0.125, 0.2048], ["Si", 0.125, 0.875, 0.2048], ["Si", 0.375, 0.625, 0.2048], ["Si", 0.625, 0.375, 0.2048], ["Si", 0.875, 0.125, 0.2048], ["Si", 0.625, 0.875, 0.2048], ["Si", 0.875, 0.625, 0.2048], ["Si", 0.0, 0.25, 0.1638], ["Si", 0.25, 0.0, 0.1638], ["Si", 0.0, 0.75, 0.1638], ["Si", 0.25, 0.5, 0.1638], ["Si", 0.5, 0.25, 0.1638], ["Si", 0.75, 0.0, 0.1638], ["Si", 0.5, 0.75, 0.1638], ["Si", 0.75, 0.5, 0.1638], ["Si", 0.125, 0.125, 0.1229], ["Si", 0.375, 0.375, 0.1229], ["Si", 0.125, 0.625, 0.1229], ["Si", 0.375, 0.875, 0.1229], ["Si", 0.625, 0.125, 0.1229], ["Si", 0.875, 0.375, 0.1229], ["Si", 0.625, 0.625, 0.1229], ["Si", 0.875, 0.875, 0.1229], ["Si", 0.0023, 0.9976, 0.0821], ["Si", 0.2516, 0.2488, 0.0804], ["Si", 0.9997, 0.5022, 0.0812], ["Si", 0.2503, 0.7495, 0.0822], ["Si", 0.501, 0.9994, 0.0825], ["Si", 0.7482, 0.2513, 0.0831], ["Si", 0.5001, 0.4986, 0.0815], ["Si", 0.7519, 0.7481, 0.0801], ["Si", 0.1261, 0.3776, 0.0401], ["Si", 0.3781, 0.1203, 0.0399], ["Si", 0.1323, 0.8797, 0.0404], ["Si", 0.3714, 0.6196, 0.0411], ["Si", 0.6229, 0.3723, 0.0405], ["Si", 0.8737, 0.1237, 0.0443], ["Si", 0.6259, 0.8771, 0.0405], ["Si", 0.8755, 0.623, 0.0369], ["Si", 0.98, 0.2623, 0.0044], ["Si", 0.2795, 0.9755, 0.9968], ["Si", 0.0306, 0.7343, 0.0016], ["Si", 0.2282, 0.5207, 0.9965], ["Si", 0.5203, 0.2266, 0.9992], ["Si", 0.7309, 0.0278, 0.002], ["Si", 0.4799, 0.7651, 0.0039], ["Si", 0.7704, 0.4672, 0.9989], ["O", 0.0, 0.4918, 0.4589], ["O", 0.7006, 0.2485, 0.879], ["Ti", 0.9576, 0.017, 0.5104], ["Ti", 0.0275, 0.1979, 0.625], ["O", 0.2972, 0.0268, 0.7688], ["O", 0.2849, 0.3149, 0.525], ["O", 0.3806, 0.1557, 0.6679], ["O", 0.4312, 0.0134, 0.8401], ["Ti", 0.0278, 0.8774, 0.841], ["O", 0.4051, 0.6704, 0.8085], ["O", 0.2709, 0.4769, 0.9518], ["O", 0.6545, 0.6254, 0.7968], ["Sr", 0.9074, 0.2694, 0.909], ["O", 0.9532, 0.4886, 0.922], ["Ti", 0.3944, 0.1271, 0.8041], ["O", 0.0664, 0.1374, 0.528], ["O", 0.19, 0.1973, 0.6019], ["O", 0.5104, 0.466, 0.8512], ["O", 0.5057, 0.3847, 0.6743], ["O", 0.7463, 0.4969, 0.8669], ["O", 0.1767, 0.4593, 0.8219], ["O", 0.1301, 0.8523, 0.7907], ["O", 0.2198, 0.7091, 0.4474], ["O", 0.6853, 0.0646, 0.7821], ["O", 0.1378, 0.8084, 0.8724], ["Ti", 0.4096, 0.2795, 0.7011], ["O", 0.913, 0.6775, 0.8731], ["Ti", 0.8232, 0.5706, 0.9104], ["O", 0.897, 0.5759, 0.7949], ["O", 0.677, 0.7484, 0.7187], ["O", 0.2279, 0.5695, 0.547], ["Sr", 0.8419, 0.9036, 0.6026], ["O", 0.6896, 0.2064, 0.7089], ["O", 0.9539, 0.3325, 0.8138], ["O", 0.3733, 0.3708, 0.4249], ["O", 0.3298, 0.9686, 0.6118], ["O", 0.8821, 0.0766, 0.4625], ["O", 0.5401, 0.6978, 0.9649], ["Ti", 0.1115, 0.2962, 0.7234], ["Sr", 0.2386, 0.4958, 0.4806], ["O", 0.4212, 0.7414, 0.6811], ["Sr", 0.4963, 0.9167, 0.5665], ["O", 0.7045, 0.7013, 0.4497], ["O", 0.4766, 0.0181, 0.4528], ["Sr", 0.2386, 0.2456, 0.9395], ["O", 0.4586, 0.6878, 0.8912], ["Ti", 0.8813, 0.4261, 0.7753], ["O", 0.6608, 0.7495, 0.8591], ["Ti", 0.5829, 0.6487, 0.4906], ["O", 0.904, 0.9425, 0.8824], ["Sr", 0.7341, 0.3981, 0.666], ["Ti", 0.6509, 0.3561, 0.844], ["O", 0.3754, 0.8607, 0.986], ["Ti", 0.6553, 0.4294, 0.5337], ["O", 0.0614, 0.0413, 0.8269], ["Sr", 0.3367, 0.809, 0.7569], ["O", 0.3768, 0.7424, 0.5781], ["O", 0.0119, 0.9834, 0.7346], ["Ti", 0.2272, 0.18, 0.5441], ["Sr", 0.8922, 0.295, 0.4916], ["O", 0.2401, 0.189, 0.4518], ["O", 0.498, 0.5265, 0.5353], ["Ti", 0.369, 0.5829, 0.571], ["O", 0.7275, 0.339, 0.7914], ["Ti", 0.526, 0.6377, 0.8413], ["Ti", 0.1212, 0.3077, 0.8283], ["Ti", 0.2593, 0.0737, 0.6415], ["O", 0.641, 0.1617, 0.4219], ["Sr", 0.6536, 0.0337, 0.8576], ["O", 0.287, 0.2339, 0.823], ["O", 0.1148, 0.2064, 0.767], ["Ti", 0.6891, 0.0728, 0.6732], ["Sr", 0.9025, 0.6914, 0.4901], ["O", 0.4677, 0.2191, 0.7494], ["Sr", 0.8033, 0.9084, 0.7483], ["O", 0.8209, 0.1111, 0.5439], ["O", 0.1101, 0.3007, 0.8814], ["O", 0.8702, 0.8549, 0.4283], ["O", 0.036, 0.2059, 0.9639], ["O", 0.8496, 0.3467, 0.4206], ["O", 0.5832, 0.9588, 0.6931], ["Sr", 0.3289, 0.9021, 0.8975], ["O", 0.4808, 0.554, 0.7324], ["O", 0.5584, 0.9227, 0.9142], ["Ti", 0.1251, 0.0154, 0.7762], ["O", 0.7654, 0.7406, 0.9312], ["O", 0.4865, 0.5587, 0.4516], ["Sr", 0.2406, 0.7708, 0.6343], ["O", 0.5426, 0.2347, 0.8173], ["O", 0.5996, 0.2771, 0.5615], ["O", 0.5171, 0.7844, 0.5058], ["O", 0.4577, 0.2821, 0.9594], ["O", 0.9273, 0.874, 0.5352], ["O", 0.9884, 0.4019, 0.7311], ["Ti", 0.5833, 0.7967, 0.6716], ["Sr", 0.2881, 0.9295, 0.4755], ["Ti", 0.4595, 0.5589, 0.6718], ["O", 0.2486, 0.0275, 0.9527], ["O", 0.3419, 0.0683, 0.5312], ["O", 0.7523, 0.4843, 0.7308], ["O", 0.835, 0.995, 0.678], ["Sr", 0.1275, 0.5738, 0.8868], ["O", 0.1944, 0.9626, 0.6779], ["Sr", 0.4702, 0.2221, 0.4885], ["O", 0.8741, 0.8227, 0.8107], ["Ti", 0.5972, 0.7711, 0.9152], ["O", 0.7203, 0.5954, 0.521], ["O", 0.2706, 0.3626, 0.7181], ["Ti", 0.6401, 0.2091, 0.7657], ["Ti", 0.8107, 0.6816, 0.8293], ["O", 0.8077, 0.3731, 0.5552], ["O", 0.6303, 0.1293, 0.9866], ["O", 0.0049, 0.8091, 0.6594], ["O", 0.6374, 0.8366, 0.6232], ["Ti", 0.8773, 0.8696, 0.9297], ["O", 0.0007, 0.8003, 0.9583], ["O", 0.8668, 0.3544, 0.9889], ["Ti", 0.0199, 0.9559, 0.6783], ["O", 0.8797, 0.2691, 0.6209], ["O", 0.6612, 0.3615, 0.4869], ["O", 0.6853, 0.1126, 0.6201], ["Sr", 0.492, 0.4874, 0.936], ["O", 0.7181, 0.5042, 0.954], ["Ti", 0.6414, 0.5997, 0.7424], ["Sr", 0.3711, 0.4362, 0.7904], ["O", 0.8022, 0.9844, 0.9609], ["O", 0.0823, 0.2062, 0.6766], ["O", 0.0566, 0.9462, 0.4662], ["O", 0.0164, 0.035, 0.6238], ["O", 0.3525, 0.5501, 0.6292], ["O", 0.6097, 0.6027, 0.659], ["Ti", 0.7507, 0.2209, 0.5774], ["O", 0.1295, 0.6303, 0.9868]]}, "definitions": "The barrier for holes is the channel's valence edge less the insulator's, and that for electrons is the insulator's conduction edge less the channel's. By our own rule, the glass's valence edge passes over one filled level for every 20 anions, which in oxides usually puts it 0.2 to 0.7 eV under the highest, and with nitrogen can put it further. Its conduction edge passes over up to as many empty levels that are spread over fewer than ten atoms.", "run_times": ["r²SCAN and HSE06 on the channel's crystal in our DFT code (8 atoms): 26 s on 16 vCPUs (Intel Xeon).", "melt, quench and vibrations of the glass with PET-MAD, 6 runs (104 atoms): 2,027 to 2,237 s each on 4 vCPUs (AMD EPYC).", "r²SCAN relaxation of the glass in our DFT code, 6 runs (104 atoms): 113 to 345 s each on 16 vCPUs (AMD EPYC).", "levels of the glass in our DFT code, once with HSE06 and twice with dielectric-dependent PBE0, 6 runs (104 atoms): 245 to 674 s each on 16 vCPUs (AMD EPYC, Intel Xeon).", "melt and quench of the insulator on the channel with PET-MAD, 10 runs (221 atoms): 773 to 1,249 s each on 16 vCPUs (AMD EPYC, Intel Xeon).", "r²SCAN relaxation of the stack in our DFT code, 10 runs (221 atoms): 210 to 404 s each on 16 vCPUs (AMD EPYC, Intel Xeon)."]}